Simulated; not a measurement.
{"formula": "SrIn2Ga2", "space_group": "I4/mmm", "property": "orbital make-up of the electronic states", "method": {"name": "r²SCAN, with Löwdin's projections of the states", "program": "our DFT code", "known_error": "In our tests on 61 crystals, our DFT code and VASP agreed within 0.05 eV on a centre and 1 point on a share nine times in ten, but another choice of orbitals often changes a share by 10 to 60% of itself, and typically moves a centre by 0.1 eV, or by 0.3 for an early metal's d and 0.7 for a metal's p."}, "notes": ["Our DFT code projects the states on free atoms' orbitals, made orthogonal by Löwdin's method, and our own script averages over energy, so counts and shares are approximate.", "A shell's centre is the mean energy of the middle 80% of its filled states, over all its element's atoms, and its marks are the means around their 10% and 90% points. Its count includes its share of the bonds, so a formally empty shell has one too.", "Energies are from the Fermi level, and states are counted down to −17 eV. A shell may have gaps between its marks, so its centre is a mean and needn't be a level. Weight in a distant band can pull a mark far out, and the centre too.", "Densities of states are of both spins, and are converged to about 5%, except beside narrow peaks and in dips. Those at the Fermi level are averaged over about 0.1 eV, so beside a steep edge they take in its tail.", "The rest of the states lies in shells that aren't named, such as most elements' outer s, or in no orbital, as between the atoms. Most metals' empty p shells aren't projected on, so their neighbours' counts and shares take in part of that weight.", "The empty d shell of Sr is projected on for the shares, and not for the counts.", "The d shell of Sr is wide enough to take in part of the neighbours' states, so its weight at the Fermi level can be too high.", "These states are calculated without spin–orbit coupling, which would split In 5p."], "structure": {"cell": {"a": 4.682, "c": 11.247}, "sites": [["Sr", "2a", 0, 0, 0], ["In", "4d", 0, 0.5, 0.25], ["Ga", "4e", 0, 0, 0.3899]], "relaxed_in": "r²SCAN", "starting_structure": "a calculated one from the Alexandria database"}, "values": {"filled_shells": {"In 5s": {"electrons_per_atom": 1.1, "centre_eV": -5.72, "lower_mark_eV": -9.4, "upper_mark_eV": -1.4}, "In 5p": {"electrons_per_atom": 2.1, "centre_eV": -3.63, "lower_mark_eV": -8.3, "upper_mark_eV": -0.9}, "Ga 4s": {"electrons_per_atom": 1.1, "centre_eV": -6.91, "lower_mark_eV": -9.5, "upper_mark_eV": -3.0}, "Ga 4p": {"electrons_per_atom": 2.5, "centre_eV": -3.16, "lower_mark_eV": -7.2, "upper_mark_eV": -0.8}}, "states_at_the_fermi_level_per_eV_per_atom": 0.2, "mean_states_per_eV_per_atom_in_ranges_from_the_fermi_level": {"−1.5 to 0 eV": 0.31, "−0.3 to 0 eV": 0.23, "0 to 0.3 eV": 0.19, "0 to 1.5 eV": 0.41}, "shares_at_the_fermi_level_percent": {"Ga 4p": 39, "In 5p": 24, "Sr 4d": 13, "In 5s": 13, "Ga 4s": 6, "the rest": 5}, "states_at_the_fermi_level_per_eV_per_atom_of_its_element": {"Sr 4d": 0.13, "In 5s": 0.064, "In 5p": 0.12, "Ga 4s": 0.032, "Ga 4p": 0.19}}, "ground_state": {"method": "r²SCAN", "program": "our DFT code", "energy_above_hull_meV_per_atom": 3, "magnetic_order": "none"}, "notes_on_the_results": {"notes": ["Within 1.5 eV of the Fermi level the density of states, per eV and atom and averaged over about 0.1 eV, is highest (0.55) at +1.10 eV. Within 1.5 eV of the Fermi level it is lowest (0.17) at +0.05 eV."]}, "run_times": {"this_property": ["Our DFT code, r²SCAN single point with density of states, 2 runs (5 atoms, 8×8×8 k-mesh, 15×15×15 k-mesh for the density of states): 31 to 34 s each on 4 vCPUs (AMD EPYC).", "Of these, the runs added for the analysis of the shells (methods run: r²SCAN) used 2.1 vCPU-minutes.", "Of these, the runs added for the analysis of the Fermi level (methods run: r²SCAN) used 2.3 vCPU-minutes.", "A calculation may also rest on runs that weren't added for it."]}}